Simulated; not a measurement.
{"formula": "C18H9N5", "space_group": "P-1", "property": "band gap", "method": {"name": "HSE06, without phonons or spin–orbit coupling, but for the values that name the coupling", "program": "dft", "known_error": ""}, "notes": ["Coordinates of k are in the reciprocal axes of the conventional cell."], "values": {"band_gap_eV": 2.22, "gap_type": "indirect", "valence_top_at": "zone-boundary point k = (0, 0.5, 0)", "conduction_bottom_at": "zone-boundary point k = (0.5, 0, 0.5)", "least_direct_gap_eV": 2.3, "least_direct_gap_at": "zone-boundary point k = (0, 0.5, 0)", "band_gap_with_spin_orbit_eV": 2.22}, "structure": {"cell": {"a": 6.915, "b": 7.6, "c": 13.241, "alpha": 78.84, "beta": 77.65, "gamma": 75.14}, "sites": [["C", "2i", 0.1192, 0.263, 0.0986], ["C", "2i", 0.1467, 0.0437, 0.2733], ["C", "2i", 0.1653, 0.0868, 0.166], ["C", "2i", 0.1637, 0.8059, 0.4255], ["C", "2i", 0.184, 0.8575, 0.3154], ["C", "2i", 0.2246, 0.0571, 0.9922], ["C", "2i", 0.2259, 0.9531, 0.0986], ["C", "2i", 0.2398, 0.7216, 0.2486], ["C", "2i", 0.265, 0.7678, 0.1397], ["C", "2i", 0.2709, 0.5334, 0.2937], ["C", "2i", 0.2892, 0.9861, 0.899], ["C", "2i", 0.3007, 0.0916, 0.7933], ["C", "2i", 0.3012, 0.28, 0.7744], ["C", "2i", 0.3041, 0.3772, 0.6743], ["C", "2i", 0.3152, 0.0032, 0.7072], ["C", "2i", 0.3105, 0.2893, 0.5903], ["C", "2i", 0.3191, 0.1012, 0.6072], ["C", "2i", 0.3479, 0.792, 0.9034], ["H", "2i", -0.0099, 0.5408, 0.0851], ["H", "2i", 0.018, 0.4271, 0.2102], ["H", "2i", 0.1023, 0.1469, 0.325], ["H", "2i", 0.3146, 0.6584, 0.0922], ["H", "2i", 0.3045, 0.3485, 0.8381], ["H", "2i", 0.311, 0.3657, 0.5123], ["H", "2i", 0.3044, 0.5226, 0.6607], ["H", "2i", 0.3221, 0.8567, 0.7187], ["H", "2i", 0.3256, 0.0306, 0.5425], ["N", "2i", 0.0475, 0.4235, 0.1327], ["N", "2i", 0.1467, 0.7669, 0.5153], ["N", "2i", 0.1514, 0.2419, 0.9986], ["N", "2i", 0.2919, 0.3805, 0.3312], ["N", "2i", 0.3953, 0.6346, 0.9016]], "relaxed_in": "r²SCAN+rVV10", "starting_structure": "a measured one from the Crystallography Open Database"}, "ground_state": {"method": "r²SCAN+rVV10", "program": "dft", "energy_above_hull_meV_per_atom": 274, "band_gap_eV": 1.7, "magnetic_order": "none"}, "notes_on_the_results": {"notes": ["Spin–orbit coupling doesn't change the gap in r²SCAN on this structure, and so is taken not to change HSE06's.", "The remaining notes are on the crystal's structure and ground state.", "Its volume ends 6% smaller than in the measured structure from which it began. The calculation leaves out thermal and zero-point expansion."]}, "run_times": {"this_property": ["HSE06 single point with band energies (64 atoms, 18 k-points, bands at 7 k-points): 48 s on 32 vCPUs (Intel Xeon).", "r²SCAN single point, 2 runs (64 atoms): 12 s (18 k-points) and 33 s (72 k-points) on 16 vCPUs (Intel Xeon).", "r²SCAN single point with band energies, 2 runs (64 atoms, 18 k-points): 26 s (bands at 46 k-points) and 57 s (bands at 96 k-points) on 16 vCPUs (Intel Xeon).", "r²SCAN+SOC single point with band energies (64 atoms, 18 k-points, with a search for the band edges over many further k-points): 56 s on 16 vCPUs (Intel Xeon).", "Together these used 75 vCPU-minutes.", "Of these, the runs added for a study of the band edges with spin–orbit coupling (methods run: r²SCAN, r²SCAN+SOC) used 49 vCPU-minutes.", "A calculation may also rest on runs that weren't added for it."]}}